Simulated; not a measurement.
{"formula": "LaAcCuO4", "space_group": "I4mm", "property": "altermagnetism and spin splitting", "method": {"name": "r²SCAN+U (U = 3 eV on Cu)", "program": "dft", "known_error": "Its classing of a given order agreed with a second analysis for all 137 antiferromagnets in our tests, so it is as sure as the calculated order and structure."}, "notes": ["In the calculated order, spins are opposed in all of the Cu–Cu pairs at 3.82 Å and in none at 5.40 Å. The real crystal's pattern can be another.", "The values leave out spin–orbit coupling.", "The remaining notes are on the crystal's structure and ground state.", "In our tests on ten oxides and oxychlorides of divalent Cu, the gap in r²SCAN with a U missed measured ones by 0.4 eV on average, and was from 1.0 too narrow to 0.4 too wide.", "r²SCAN+U can choose the wrong magnetic order, or give one to a crystal that really has none."], "structure": {"cell": {"a": 3.822, "c": 13.483}, "sites": [["La", "2a", 0, 0, 0], ["Cu", "2a", 0, 0, 0.3694], ["Ac", "2a", 0, 0, 0.7235], ["O", "2a", 0, 0, 0.1754], ["O", "2a", 0, 0, 0.5425], ["O", "4b", 0, 0.5, 0.366]], "relaxed_in": "r²SCAN+U (U = 3 eV on Cu)", "starting_structure": "a calculated one from the Alexandria database"}, "values": {"is_altermagnet": false, "largest_spin_moment_within_a_sphere_μB": 0.6}, "ground_state": {"method": "r²SCAN+U", "program": "dft", "energy_above_hull_meV_per_atom": 17, "magnetic_order": "antiferromagnetic"}, "notes_on_the_results": {"notes": ["It isn't an altermagnet, since a translation takes one spin's atoms to the other's, which makes the two spins' bands the same at every k-point. None of the orders that were searched is one."]}}